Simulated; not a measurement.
{"formula": "Pb2NiNpO8", "space_group": "Cmmm", "property": "relaxed structure and formation energy", "method": {"name": "r²SCAN+U (U = 2.4 eV on Ni)", "program": "dft", "known_error": "On oxides and halides with a U in our tests, it missed measured formation enthalpies by 0.03 eV per atom and volumes by 1% on average."}, "notes": ["A learned potential took the relaxation's first steps, and DFT finished it. No distortion of lower symmetry was looked for, except any that an order of spins or orbitals brings, so the crystal may be unstable against one.", "The values with spin–orbit coupling rest on a further run, with no atom moved and the spins started along c. All the others leave it out. With Pa to Cm we haven't tested the coupling's effect on the formation energy against measurement, and it can differ much between functionals and between programs.", "The hull is built from a list of measured and predicted phases of these elements, in the same method. Most of those were relaxed by a learned potential and then loosely by DFT, which in a few left the potential's cell as it was.", "The energies of the metals with a U, and of O₂, F₂ and Cl₂, each have a shift that is fitted to measured formation enthalpies.", "A label such as O1 counts that element's sites, in the structure's order.", "The formation energy is relative to fcc Pb, Ni's fitted energy, α-Np and O₂'s fitted energy.", "Our list of phases has no other structure of this formula, so none was compared.", "A partly filled 5f shell has several states in r²SCAN, and a calculation can end in one that is up to 0.1 eV per atom above the lowest, with another gap and another ranking of the magnetic orders.", "The moments on neptunium are the spins alone, without the orbital moment, which opposes the spin and is usually as large or larger. The real moments on neptunium, and their order, may be quite different, or they may vanish.", "Neptunium has no stable isotope, so this crystal is radioactive.", "Its gap is called direct or indirect in the zone of the magnetic cell, which is twice as large as the crystal's primitive cell and folds its bands. r²SCAN puts the filled 5f levels of neptunium too high and the empty ones too low, so the real gap may be much wider than r²SCAN's, as it was by 1.5 to 2 eV in our tests of three dioxides.", "With spin–orbit coupling a gap in r²SCAN+U is usually too narrow, so it needn't be nearer the real one than the gap without.", "r²SCAN+U can choose the wrong magnetic order, or give one to a crystal that really has none."], "values": {"formation_energy_eV_per_atom": -1.737, "energy_above_hull_meV_per_atom": 46, "band_gap_eV": 1.4, "gap_is_direct": true, "least_direct_gap_eV": 1.4, "density_g_per_cm3": 8.64, "volume_Å3_per_atom": 13.43, "magnetic_order": "antiferromagnetic", "kind_of_order_is_decided_in_this_method": true, "net_moment_μB_per_formula_unit": 0.0, "formation_energy_with_spin_orbit_eV_per_atom": -1.719, "band_gap_with_spin_orbit_eV": 1.28, "dimensions_of_bonding": 3, "is_polar": false, "nearest_neighbours_Å": {"Np–O": 2.02, "Ni–O": 2.08, "Pb–O": 2.12}, "neighbours": {"Pb": "6 O (2 at 2.12, 2 at 2.16 and 2 at 2.24 Å) [PbO₆ octahedron, angles 78 to 98°]", "Ni": "6 O (2 at 2.08 and 4 at 2.13 Å) [NiO₆ octahedron, angles 75 to 105°]", "Np": "6 O (4 at 2.02 and 2 at 2.16 Å) [NpO₆ octahedron, angles 80 to 100°]", "O1": "1 Ni at 2.08 Å and 2 Pb at 2.12 Å", "O2": "2 Pb at 2.16 Å and 1 Np at 2.16 Å", "O3": "1 Np at 2.02 Å, 1 Ni at 2.13 Å and 1 Pb at 2.24 Å"}, "shortest_distances_of_other_pairs_Å": {"Pb–Pb": 3.11, "Ni–Np": 3.23, "Pb–Ni": 3.85, "Pb–Np": 3.9}, "lowest_mixture_of_other_formulas": [{"formula": "PbNpO4", "space_group": "Pbcm", "share_of_atoms": 0.5, "formation_energy_eV_per_atom": -2.608, "structure_is_by_analogy": true}, {"formula": "PbNiO3", "space_group": "R3c", "share_of_atoms": 0.417, "formation_energy_eV_per_atom": -1.15, "structure_is_from": "the Materials Project"}, {"formula": "O2", "share_of_atoms": 0.083}], "energy_above_that_mixture_meV_per_atom": 46}, "structure": {"cell": {"a": 7.049, "b": 7.078, "c": 6.459}, "sites": [["Pb", "4k", 0, 0, 0.2408], ["Ni", "2b", 0.5, 0, 0], ["Np", "2c", 0.5, 0, 0.5], ["O", "4g", 0.2054, 0, 0], ["O", "4h", 0.1935, 0, 0.5], ["O", "8n", 0, 0.3158, 0.261]], "relaxed_in": "r²SCAN+U (U = 2.4 eV on Ni)", "before_relaxation": {"source": "a calculated one from the Alexandria database", "space_group": "Cmmm", "cell": {"a": 7.141, "b": 7.183, "c": 6.528}, "sites": [["Pb", "4k", 0, 0, 0.2415], ["Ni", "2b", 0.5, 0, 0], ["Np", "2c", 0.5, 0, 0.5], ["O", "4g", 0.2055, 0, 0], ["O", "4h", 0.1952, 0, 0.5], ["O", "8n", 0, 0.3173, 0.2627]]}}, "notes_on_the_results": {"notes": ["Through its 6 O, Pb shares edges with 2 Pb, and corners with 4 Ni and 4 Np. Through its 6 O, Ni shares edges with 2 Np, and corners with 8 Pb. Through its 6 O, Np shares edges with 2 Ni, and corners with 8 Pb.", "Occupations of the d shells' natural orbitals, out of 1 for each spin, with U = 2.4 eV on Ni: Ni, majority 1.00 × 2, 0.99 × 2, 0.98 and minority 1.00, 0.99 × 2, 0.14, 0.13."]}, "run_times": {"relaxation_and_ground_state": ["The learned potential PET-OMat, first guess at the structure, which DFT may not use (12 atoms): 6 s on 4 vCPUs (AMD EPYC).", "r²SCAN+U single point, 13 runs: from 12 s (12 atoms, 32 k-points, light settings) to 88 s (12 atoms, 256 k-points, spin-polarised) on 4 vCPUs (Intel Xeon), summing to 7.0 min.", "r²SCAN+U single point, 9 runs (spin-polarised): from 10 s (24 atoms, 16 k-points, light settings) to 88 s (24 atoms, 128 k-points) on 16 vCPUs, summing to 4.2 min.", "r²SCAN+U relaxation (12 atoms, 72 k-points, spin-polarised, 7 steps): 36 s on 16 vCPUs (Intel Xeon).", "r²SCAN+U single point with band energies, 3 runs (24 atoms, spin-polarised): from 29 s (16 k-points, bands at 14 k-points) to 1.9 min (128 k-points, bands at 93 k-points) on 16 vCPUs (Intel Xeon), summing to 3.6 min.", "r²SCAN+U+SOC single point with band energies, 2 runs (24 atoms, 16 k-points): 75 s (bands at 14 k-points) and 32 min (with a search for the band edges over many further k-points) on 16 vCPUs.", "Together these used 11 vCPU-hours."]}}